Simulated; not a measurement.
{"formula": "Sr3ZrTi2O9", "space_group": "P-3m1", "property": "lattice thermal conductivity", "of": {"temperature_K": 300}, "method": {"name": "harmonic phonons by finite displacements in r²SCAN", "program": "Our DFT code for the forces and phonopy 4.13 for the interpolation, with our own scripts for the force constants and sums", "known_error": "In our tests of r²SCAN, 11 of 136 crystals with a measured structure had an imaginary mode, and in 7 crystals whose lowest mode was at 20i to 73i cm⁻¹, VASP's lay within 9 cm⁻¹ of it."}, "notes": ["The remaining notes are on the crystal's structure and ground state.", "The gap in r²SCAN is typically 20 to 30% too narrow, by our tests."], "caution": "Some of these results are doubtful; see the notes after them.", "values": {"conductivity_W_per_m_K": null}, "structure": {"cell": {"a": 5.631, "c": 6.918}, "sites": [["Sr", "1a", 0, 0, 0], ["Sr", "2d", "1/3", "2/3", 0.3235], ["Zr", "1b", 0, 0, 0.5], ["Ti", "2d", "1/3", "2/3", 0.8383], ["O", "3e", 0.5, 0, 0], ["O", "6i", 0.1715, 0.8285, 0.6751]], "relaxed_in": "r²SCAN", "starting_structure": "a calculated one from the Alexandria database"}, "ground_state": {"method": "r²SCAN", "program": "our DFT code", "energy_above_hull_meV_per_atom": 21, "magnetic_order": "none"}, "notes_on_the_results": {"notes": ["No conductivity was calculated, since the Boltzmann equation needs every phonon to be real.", "There are imaginary modes at 2 of the 4 wavevectors that were calculated. The lowest calculated mode is 120i cm⁻¹ at A. It has 100% of its kinetic energy on O, and moves the atoms mostly perpendicular to c. O moves furthest. So the crystal would distort at 0 K, unless zero-point motion prevents it. Heat can make such a structure stable, which harmonic phonons can't show."]}, "run_times": {"this_property": ["Our DFT code, r²SCAN single point (15 atoms, 144 k-points): 33 s on 4 vCPUs (Intel Xeon).", "Our DFT code, r²SCAN single point, 52 runs: from 11 s (15 atoms, 144 k-points) to 65 s (30 atoms, 72 k-points) on 16 vCPUs, summing to 27 min.", "Our DFT code, r²SCAN DFPT permittivity and Born charges with their ground state (15 atoms, 100 k-points, further k-points of its own for the field's response): 15 s on 16 vCPUs (Intel Xeon).", "phonopy, phonon spectrum and thermal properties from given force constants (15 atoms): 4 s on 4 vCPUs (AMD EPYC).", "phonopy, phonon density of states from given force constants (15 atoms): 2 s on 4 vCPUs (AMD EPYC).", "Together these used 7.3 vCPU-hours."]}}